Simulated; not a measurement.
{"formula": "MgAl2Te4", "space_group": "I-42m", "property": "large polarons", "method": {"name": "r²SCAN+rVV10, by Fröhlich's model and Feynman's solution of it, from the band masses, the Born charges and the vibrations at Γ, with the response to a field in r²SCAN", "program": "dft", "known_error": "In our tests on six simple semiconductors and halides, the electrons' coupling lay within 20% of the value that follows from measurements in five (listed by Devreese, arXiv:cond-mat/0004497) and was half of it in CuCl (whose measured phonon we took from memory), and holes, edges of d or f bands and compounds of Pb, Bi or Po weren't tested."}, "notes": ["Spin–orbit coupling is left out. Where an edge is made of the levels of Te, other than s levels, it can change that carrier's mass severalfold, and the other values change with the mass.", "Masses are in electron masses, at the polar phonons' energy from each band edge, and α is the Fröhlich coupling. The model leaves out short-range forces, which can trap a carrier whatever its α.", "Here k is in the reciprocal vectors of the cell that is given.", "The remaining notes are on the crystal's structure and ground state.", "The gap in r²SCAN+rVV10 is typically 20 to 30% too narrow, by our tests.", "With spin–orbit coupling a gap in r²SCAN+rVV10 is usually too narrow, so it needn't be nearer the real one than the gap without."], "caution": "Some of these results are doubtful; see the notes after them.", "values": {"electron_frohlich_coupling": null, "electron_polaron_binding_meV": null, "electron_polaron_mass_m_e": null, "hole_frohlich_coupling": 0.733, "hole_polaron_binding_meV": 26, "hole_polaron_mass_m_e": 0.74, "mean_longitudinal_polar_phonon_meV": 36}, "structure": {"cell": {"a": 5.959, "c": 12.593}, "sites": [["Mg", "2a", 0, 0, 0], ["Al", "4d", 0, 0.5, 0.25], ["Te", "8i", 0.2279, 0.2279, 0.3759]], "relaxed_in": "r²SCAN+rVV10", "starting_structure": "a calculated one from the Alexandria database"}, "ground_state": {"method": "r²SCAN+rVV10", "program": "dft", "energy_above_hull_meV_per_atom": 17, "magnetic_order": "none"}, "notes_on_the_results": {"notes": ["ε∞ is 6.39 and ε₀ is 8.61, and 1/ε∞ − 1/ε₀, as a mean over directions, is 0.0404. The longitudinal polar modes that screen most lie between 32 and 45 meV.", "Electrons, at Γ: the conductivity mass is 0.22, and α uses ⟨√m⟩² = 0.22. Summed over the polar modes, α is 0.37, and with a mean phonon of 36 meV the length √(ħ/2mω) is 22.1 Å. The polaron is bound by 13.4 meV, and its mass is 0.23. None of these numbers for the electrons counts as a value, since in r²SCAN+rVV10 another valley at the zone-boundary point k = (0, 0, 1), or a flat stretch of the band, lies within 0.05 eV of their edge, and the model leaves that out.", "Holes, at a point near k = (0.24, 0.24, 0): the conductivity mass is 0.61, and α uses ⟨√m⟩² = 0.85. Summed over the polar modes, α is 0.73, and with a mean phonon of 36 meV the length √(ħ/2mω) is 11.2 Å. The polaron is bound by 26.4 meV, and its mass is 0.74. With the band's anisotropy, the coupling is taken to add to the polaron's mass as α = 1.04 would in a round band. By direction and band, the masses run from about 0.25 to 3.5 or more, so one mass stands for them only roughly. At 0.36 Å⁻¹ from this edge the band is still within 0.02 eV of it, where even the heaviest fitted mass would put it 0.14 eV away. So the band is flatter along that way than the model takes it to be, or has another valley there, and these carriers' values are rough.", "The remaining notes are on the crystal's structure and ground state.", "The crystal lies 17 meV per atom above another structure of this formula, one built by analogy with a form of ZnAl₂Te₄, in space group I-4."]}, "run_times": {"this_property": ["r²SCAN+rVV10 finite-difference Γ-point phonons with their ground state (7 atoms, 75 k-points): 33 s on 16 vCPUs (Intel Xeon).", "r²SCAN DFPT permittivity and Born charges with their ground state (7 atoms, 75 k-points, further k-points of its own for the field's response): 67 s on 4 vCPUs (Intel Xeon).", "r²SCAN+rVV10 single point with band energies, 6 runs (7 atoms, 75 k-points): from 6 s (bands at 1 k-point) to 22 s (bands at 92 k-points) on 4 vCPUs (Intel Xeon), summing to 73 s.", "Together these used 18 vCPU-minutes."]}}